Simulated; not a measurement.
{"formula": "Ti2NiRuSb2", "space_group": "I-42d", "property": "Seebeck coefficient against doping and temperature", "of": {"carriers": "electrons"}, "method": {"name": "Boltzmann equation at a constant relaxation time, on r²SCAN's bands with spin–orbit coupling", "program": "The DFT code and BoltzTraP2 26.3.1", "known_error": "In our tests on 18 doped crystals with gaps under 1 eV in r²SCAN, it missed 76 measured coefficients by 24 μV/K in the median, and nine in ten by under 100."}, "notes": ["BoltzTraP2 interpolated the bands from 82 k-points that symmetry leaves distinct, and misses further points near the edges by about 2 meV.", "In an intermetallic compound of a transition metal, HSE06 can make the gap far too wide.", "Each mass is that of one parabolic band with as many electrons and the same conductivity or Seebeck coefficient. Those are of the electrons alone, and count the undoped crystal's own among them.", "The values without an axis are for grains of all orientations side by side.", "While one sign of carrier conducts, the coefficient depends on how the relaxation time changes with energy, and not on its length. The second set of values has scattering in proportion to the density of states, which in doped crystals missed measurements by more, nearly always falling short, and sometimes had the wrong sign.", "The highest power factor is sought among the dopings of 10¹⁷ to 10²¹ per cm³ that give the coefficient the carriers' own sign, and leave the Fermi level within 0.5 eV of the gap.", "Doping only moves the Fermi level in the static crystal's bands, which is crude at 10²¹ per cm³. Phonon drag and polarons are left out, and whether the crystal can be so doped or so heated isn't calculated."], "caution": "Some of these results are doubtful; see the notes after them.", "values": {"net_doping_per_cm3": [1e+18, 1e+19, 1e+20, 1e+21], "seebeck_coefficient_microvolt_per_K": {"300 K": [-560, -363, -178, -54], "600 K": [-192, -435, -264, -101], "900 K": [-29, -141, -297, -137]}, "seebeck_coefficient_with_scattering_by_density_of_states_microvolt_per_K": {"300 K": [-505, -309, -131, -26], "600 K": [-76, -369, -209, -58], "900 K": [-42, -127, -240, -85]}, "seebeck_coefficient_by_axis_microvolt_per_K": {"a": {"300 K": [-561, -364, -179, -56], "600 K": [-244, -440, -266, -103], "900 K": [-77, -181, -302, -139]}, "c": {"300 K": [-555, -358, -175, -47], "600 K": [-28, -413, -257, -90], "900 K": [113, -5, -276, -130]}}, "conductivity_over_relaxation_time_1e18_per_ohm_m_s": {"300 K": [0.025, 0.25, 2.4, 21], "600 K": [0.066, 0.24, 2.2, 20], "900 K": [0.57, 0.62, 2.1, 18]}, "conductivity_over_relaxation_time_by_axis_1e18_per_ohm_m_s": {"a": {"300 K": [0.03, 0.3, 2.9, 25], "600 K": [0.075, 0.28, 2.7, 24], "900 K": [0.65, 0.71, 2.6, 22]}, "c": {"300 K": [0.015, 0.15, 1.5, 12], "600 K": [0.047, 0.14, 1.3, 11], "900 K": [0.43, 0.43, 1.2, 9.5]}}, "undoped_seebeck_coefficient_microvolt_per_K": {"300 K": 17, "600 K": -8, "900 K": -16}, "undoped_seebeck_coefficient_with_scattering_by_density_of_states_microvolt_per_K": {"300 K": 375, "600 K": 82, "900 K": -32}, "undoped_seebeck_coefficient_by_axis_microvolt_per_K": {"a": {"300 K": -81, "600 K": -68, "900 K": -64}, "c": {"300 K": 269, "600 K": 162, "900 K": 126}}, "undoped_conductivity_over_relaxation_time_1e18_per_ohm_m_s": {"300 K": 0.0002, "600 K": 0.061, "900 K": 0.57}, "undoped_conductivity_over_relaxation_time_by_axis_1e18_per_ohm_m_s": {"a": {"300 K": 0.00022, "600 K": 0.068, "900 K": 0.64}, "c": {"300 K": 0.00017, "600 K": 0.049, "900 K": 0.43}}, "undoped_carriers_of_each_sign_per_cm3": {"300 K": 3800000000000000.0, "600 K": 1.4e+18, "900 K": 1.5e+19}, "fermi_level_above_the_conduction_band_bottom_eV": {"300 K": [-0.1, -0.04, 0.03, 0.19], "600 K": [-0.23, -0.15, -0.02, 0.17], "900 K": [-0.24, -0.22, -0.09, 0.15]}, "conductivity_mass_in_electron_masses": {"300 K": [1.1, 1.1, 1.2, 1.4], "600 K": [1.2, 1.2, 1.3, 1.4], "900 K": [1.4, 1.4, 1.4, 1.6]}, "seebeck_mass_in_electron_masses": {"300 K": [1.7, 1.7, 1.7, 1.8], "600 K": [1.8, 1.8, 1.8, 1.8], "900 K": [1.8, 1.8, 1.8, 1.8]}, "highest_power_factor_over_relaxation_time_1e10_W_per_m_K2_s": {"300 K": 8.2, "600 K": 22, "900 K": 34}, "doping_at_that_power_factor_per_cm3": {"300 K": 2e+20, "600 K": 5e+20, "900 K": 8e+20}, "seebeck_coefficient_at_that_power_factor_microvolt_per_K": {"300 K": -130, "600 K": -144, "900 K": -156}, "gap_of_these_bands_eV": 0.47}, "structure": {"cell": {"a": 6.019, "c": 12.003}, "sites": [["Ti", "8d", 0.2546, 0.25, 0.125], ["Ni", "4a", 0, 0, 0], ["Ru", "4b", 0, 0, 0.5], ["Sb", "8d", 0.7622, 0.25, 0.125]], "relaxed_in": "r²SCAN", "starting_structure": "a calculated one from the Open Quantum Materials Database"}, "ground_state": {"method": "r²SCAN", "program": "dft", "energy_above_hull_meV_per_atom": 0, "magnetic_order": "none"}, "notes_on_the_results": {"notes": ["The undoped crystal's own electrons and holes change the coefficient by 10 μV/K or more up to 10¹⁹ per cm³ at 600 K and up to 10²⁰ at 900 K, and the second set's often at heavier doping and lower temperature too. Those values hang on the gap, and on giving electrons and holes the same relaxation time. HSE06 gives these bands a gap of 0.75 eV.", "The bands have a gap of 0.47 eV, against a gap of 0.48 eV without spin–orbit coupling.", "Within 0.3 eV of their bottom, the conduction bands have minima at a point near k = (0, 0, 0.75) (2 valleys). Here k is in the reciprocal axes of the conventional cell. Valleys with a barrier of under 15 meV between them count as one.", "The undoped values hang on the gap, and the coefficient above all on the assumption that electrons and holes have the same relaxation time. At 600 K the two sets disagree even in its sign, so the bands alone don't settle it. At 300 K they hold only for a perfect crystal, since a real one's defects can outnumber so few carriers.", "The remaining notes are on the crystal's structure and ground state.", "Without spin–orbit coupling, a narrow gap in r²SCAN of a compound of Sb, Te, Hg or Tl can be too wide as well as too narrow."]}, "run_times": {"this_property": ["r²SCAN+SOC single point with band energies, 3 runs (12 atoms, 5×5×5 k-mesh): from 21 s (bands at 27 k-points) to 37 s (bands at 76 k-points) on 16 vCPUs, summing to 94 s.", "BoltzTraP2, band interpolation and Boltzmann transport (12 atoms, 34 bands, 82 irreducible k-points): 9 s on 4 vCPUs (Intel Xeon).", "BoltzTraP2, band interpolation and search for valleys (12 atoms, 34 bands, 82 irreducible k-points): 2 s on 4 vCPUs (Intel Xeon).", "Together these used 26 vCPU-minutes."]}}